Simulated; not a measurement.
{"formula": "Ba2SiO4", "space_group": "P2_1/m", "property": "phonon spectrum", "method": {"name": "harmonic phonons by finite displacements in r²SCAN", "program": "The DFT code for the forces and phonopy 4.13 for the interpolation, with our own scripts for the force constants and sums", "known_error": "In our tests of r²SCAN on insulators without moments, the highest optical frequency at Γ, without any longitudinal shift, was typically 1.3% from the measured one (91 crystals) and the entropy at 298 K 1.2% (62), with nine in ten within about 6 and 4%, but one soft polar mode was 30% too low."}, "notes": ["The force constants are from frozen waves at 8 distinct wavevectors, on a superlattice that is at least 11 Å across.", "The LO–TO splitting is from Born charges and ε∞ found by perturbation theory with r²SCAN.", "The optical frequencies at Γ are without the shift of the longitudinal modes.", "The sums over the modes are given whether or not the crystal survives to each temperature, and leave out anharmonicity and thermal expansion.", "An instability between the calculated wavevectors could be missed, as could a weak one to a uniform strain.", "The Debye temperature is that of a Debye spectrum with the same mean frequency, and can lie far from the usual one, which rests on the sound waves.", "The dispersion's lines are in the reciprocal axes of the conventional cell, and run from Γ up to the wave that doubles the primitive cell. A point with * is interpolated, which is least sure for the lowest branches, and can make a real mode imaginary. At ζ = 0 the longitudinal modes have their shift for that direction.", "Wavevectors q are in the reciprocal axes of the conventional cell.", "The remaining notes are on the crystal's structure and ground state.", "The gap in r²SCAN is typically 20 to 30% too narrow, by our tests."], "caution": "The crystal's structure or ground state is in some doubt; see the notes after the results.", "values": {"has_imaginary_modes": false, "highest_frequency_cm-1": 955, "optical_frequencies_at_gamma_cm-1": [48, 76, 84, 88, 89, 95, 99, 106, 134, 136, 150, 151, 173, 182, 188, 191, 191, 196, 201, 208, 222, 343, 354, 367, 403, 468, 477, 488, 503, 518, 524, 806, 807, 881, 884, 889, 892, 902, 909], "highest_longitudinal_frequency_at_gamma_cm-1": 955, "frequencies_at_zone_boundary_cm-1": {"q = (0, 1/2, 1/2)": [33, 33, 70, 70, 95, 95, 98, 98, 106, 106, 114, 114, 145, 145, 161, 161, 186, 186, 194, 194, 205, 205, 240, 240, 359, 359, 400, 400, 483, 483, 499, 499, 508, 508, 805, 805, 884, 884, 890, 890, 929, 929], "q = (1/2, 0, 0)": [37, 50, 58, 68, 70, 79, 80, 83, 100, 111, 121, 123, 126, 146, 151, 171, 183, 187, 194, 204, 204, 213, 231, 233, 348, 354, 398, 398, 469, 477, 492, 502, 533, 536, 808, 810, 880, 884, 889, 894, 928, 932], "q = (0, 0, 1/2)": [37, 42, 42, 44, 79, 85, 86, 89, 100, 105, 108, 114, 120, 125, 169, 178, 183, 190, 194, 200, 202, 204, 250, 256, 347, 350, 381, 391, 469, 476, 501, 517, 518, 526, 806, 807, 880, 885, 895, 899, 909, 941], "q = (1/2, 0, 1/2)": [45, 51, 52, 75, 78, 78, 94, 97, 99, 108, 111, 117, 121, 144, 155, 175, 178, 188, 197, 199, 200, 208, 219, 246, 345, 356, 370, 414, 469, 477, 497, 513, 524, 532, 807, 809, 880, 885, 886, 889, 925, 936], "q = (1/2, 1/2, 0)": [52, 52, 63, 63, 73, 73, 89, 89, 116, 116, 124, 124, 142, 142, 165, 165, 176, 176, 200, 200, 210, 210, 249, 249, 358, 358, 395, 395, 482, 482, 496, 496, 522, 522, 807, 807, 887, 887, 898, 898, 924, 924], "q = (0, 1/2, 0)": [52, 52, 64, 64, 75, 75, 97, 97, 101, 101, 128, 128, 153, 153, 168, 168, 180, 180, 190, 190, 200, 200, 243, 243, 370, 370, 381, 381, 490, 490, 498, 498, 511, 511, 805, 805, 888, 888, 892, 892, 923, 923], "q = (1/2, 1/2, 1/2)": [62, 62, 75, 75, 86, 86, 99, 99, 111, 111, 121, 121, 134, 134, 162, 162, 180, 180, 202, 202, 208, 208, 234, 234, 376, 376, 380, 380, 483, 483, 499, 499, 521, 521, 806, 806, 889, 889, 906, 906, 911, 911]}, "dispersion_cm-1": {"(ζ, 0, 0)": {"ζ = 0": [0, 0, 0, 48, 76, 85, 88, 89, 95, 99, 106, 135, 136, 151, 153, 174, 182, 191, 191, 196, 198, 208, 222, 283, 343, 354, 367, 405, 468, 477, 489, 503, 524, 543, 806, 810, 881, 884, 889, 892, 909, 954], "ζ = 1/4*": [23, 30, 51, 56, 75, 81, 82, 86, 99, 103, 116, 129, 133, 150, 151, 176, 177, 191, 192, 197, 206, 207, 218, 266, 345, 354, 380, 405, 468, 477, 490, 507, 520, 544, 808, 809, 881, 884, 887, 898, 911, 948], "ζ = 1/2": [37, 50, 58, 68, 70, 79, 80, 83, 100, 111, 121, 123, 126, 146, 151, 171, 183, 187, 194, 204, 204, 213, 231, 233, 348, 354, 398, 398, 469, 477, 492, 502, 533, 536, 808, 810, 880, 884, 889, 894, 928, 932]}, "(0, ζ, 0)": {"ζ = 0": [0, 0, 0, 48, 76, 84, 88, 89, 95, 106, 134, 135, 136, 150, 151, 173, 182, 188, 191, 196, 201, 208, 222, 273, 343, 354, 367, 403, 477, 488, 494, 503, 518, 524, 806, 807, 884, 889, 892, 902, 909, 931], "ζ = 1/4*": [29, 35, 53, 60, 73, 80, 91, 94, 101, 102, 128, 141, 147, 148, 153, 171, 179, 189, 190, 197, 200, 204, 217, 266, 357, 364, 370, 394, 483, 489, 494, 506, 515, 516, 805, 806, 886, 889, 890, 902, 910, 930], "ζ = 1/2": [52, 52, 64, 64, 75, 75, 97, 97, 101, 101, 128, 128, 153, 153, 168, 168, 180, 180, 190, 190, 200, 200, 243, 243, 370, 370, 381, 381, 490, 490, 498, 498, 511, 511, 805, 805, 888, 888, 892, 892, 923, 923]}, "(0, 0, ζ)": {"ζ = 0": [0, 0, 0, 48, 76, 85, 88, 89, 95, 99, 106, 135, 136, 151, 151, 182, 188, 191, 191, 196, 201, 208, 222, 270, 343, 354, 367, 403, 468, 477, 503, 514, 524, 524, 806, 807, 881, 884, 892, 901, 909, 942], "ζ = 1/4*": [19, 22, 43, 48, 67, 86, 89, 89, 97, 100, 110, 126, 130, 135, 161, 180, 185, 191, 192, 198, 203, 206, 235, 266, 345, 353, 372, 399, 468, 476, 502, 515, 521, 525, 806, 807, 880, 885, 893, 900, 909, 941], "ζ = 1/2": [37, 42, 42, 44, 79, 85, 86, 89, 100, 105, 108, 114, 120, 125, 169, 178, 183, 190, 194, 200, 202, 204, 250, 256, 347, 350, 381, 391, 469, 476, 501, 517, 518, 526, 806, 807, 880, 885, 895, 899, 909, 941]}}, "density_of_states": {"bin_width_cm-1": 50, "percent_of_modes": [4, 16, 14, 13, 10, 1, 1, 8, 1, 7, 7, 0, 0, 0, 0, 0, 5, 9, 6, 0]}, "mean_frequency_cm-1": 352, "mean_frequency_by_element_cm-1": {"Ba": 101, "Si": 583, "O": 420}, "debye_temperature_of_the_mean_frequency_K": 675, "widest_gap_cm-1": 261, "branch_groups": [{"branches": 24, "range_cm-1": [0, 285], "kinetic_energy_percent": {"Ba": 50, "O": 42}}, {"branches": 4, "range_cm-1": [343, 414], "kinetic_energy_percent": {"O": 98}}, {"branches": 6, "range_cm-1": [468, 544], "kinetic_energy_percent": {"O": 80, "Si": 20}}, {"branches": 2, "range_cm-1": [805, 811], "kinetic_energy_percent": {"O": 99}}, {"branches": 6, "range_cm-1": [880, 955], "kinetic_energy_percent": {"O": 53, "Si": 47}}], "zero_point_energy_meV_per_atom": 65.5, "vibrational_free_energy_meV_per_atom": {"50 K": 65, "100 K": 62, "200 K": 48, "298 K": 26, "600 K": -78, "1000 K": -270}, "vibrational_entropy_J_per_K_mol_atoms": {"50 K": 3.2, "100 K": 8.8, "200 K": 18.1, "298 K": 25.1, "600 K": 39.8, "1000 K": 51.9}, "isochoric_heat_capacity_J_per_K_mol_atoms": {"50 K": 5.5, "100 K": 10.7, "200 K": 16.0, "298 K": 19.0, "600 K": 22.8, "1000 K": 24.1}, "isochoric_specific_heat_at_298_K_J_per_g_K": 0.363, "mean_on_site_force_constant_N_per_m": {"Ba": 104, "Si": 735, "O": 234}, "rms_displacement_along_one_axis_at_298_K_Å": {"Ba": 0.105, "Si": 0.094, "O": 0.12}, "rms_displacement_along_one_axis_at_0_K_Å": {"Ba": 0.039, "Si": 0.045, "O": 0.065}, "rms_displacement_by_axis_at_298_K_Å": {"Ba": {"a": 0.099, "b": 0.11, "c": 0.098}, "Si": {"a": 0.088, "b": 0.09, "c": 0.094}, "O": {"a": 0.114, "b": 0.128, "c": 0.114}}}, "measured": ["Measured on Ba2SiO4 (Pnma): heat capacity 134.7 J/(mol K) (296.34 K).", "Measured on Ba2SiO4 (Pnma): highest zone-centre phonon 910 cm⁻¹ (powder, Raman).", "Measured on Ba2SiO4 (Pnma): standard entropy 42.1 cal/(mol K), or 25.2 J/(K·mol of atoms) (298 K).", "Measured on Ba2SiO4 (Pnma): standard entropy 42.1 cal/(mol K) (298 K)."], "structure": {"cell": {"a": 5.804, "b": 5.738, "c": 7.736, "beta": 105.3}, "sites": [["Ba", "2e", 0.2107, 0.25, 0.0234], ["Ba", "2e", 0.2763, 0.25, 0.5464], ["Si", "2e", 0.7784, 0.25, 0.2194], ["O", "2e", 0.5723, 0.25, 0.3294], ["O", "2e", 0.6633, 0.25, 1.002], ["O", "4f", 0.0479, 0.522, 0.7272]], "relaxed_in": "r²SCAN", "starting_structure": "a calculated one from the Open Quantum Materials Database"}, "ground_state": {"method": "r²SCAN", "program": "dft", "energy_above_hull_meV_per_atom": 74, "magnetic_order": "none"}, "notes_on_the_results": {"notes": ["The zone's boundary is listed only where a wave doubles the cell. The softest mode there has 78% of its kinetic energy on Ba and 15% on O.", "The remaining notes are on the crystal's structure and ground state.", "The crystal lies 74 meV per atom above another structure of this formula, one from the Materials Project in space group Pnma."]}, "run_times": {"this_property": ["r²SCAN single point, 27 runs (14 atoms, 48 k-points): 11 to 19 s each on 4 vCPUs (AMD EPYC), summing to 7.2 min.", "r²SCAN single point, 83 runs (28 atoms, 24 k-points): 6 to 14 s each on 16 vCPUs, summing to 15 min.", "r²SCAN DFPT permittivity and Born charges with their ground state (14 atoms, 36 k-points, further k-points of its own for the field's response): 17 s on 16 vCPUs (AMD EPYC).", "phonopy, phonon spectrum and thermal properties from given force constants (14 atoms): 6 s on 4 vCPUs (AMD EPYC).", "phonopy, phonon density of states from given force constants (14 atoms): 3 s on 4 vCPUs (AMD EPYC).", "phonopy, phonon dispersion from given force constants (14 atoms): 2 s on 4 vCPUs (AMD EPYC).", "Together these used 4.6 vCPU-hours."]}}